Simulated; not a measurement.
{"formula": "Zn2Te2O7", "space_group": "P1", "property": "band gap", "method": {"name": "HSE06, without phonons or spin–orbit coupling, but for the values that name the coupling", "program": "dft", "known_error": "In our tests on 31 oxides and halides of Zn, Cd, Ga, In, Ge, Sn or Sb, HSE06's gap was nearly always narrower than the measured one, by 0.55 eV on average."}, "notes": ["HSE06's band edges were sought on its k-mesh, at points where the ground state's bands lie at or near their edges, and where its own levels pointed to a narrower gap. So a place that symmetry doesn't fix is usually taken from those bands, and is only rough.", "The change that spin–orbit coupling makes to the gap is from HSE06 made self-consistent with it.", "Coordinates of k are in the reciprocal axes of the conventional cell."], "structure": {"cell": {"a": 5.265, "b": 5.354, "c": 10.575, "alpha": 97.47, "beta": 90.92, "gamma": 93.47}, "sites": [["Zn", "1a", 0, 0, 0], ["Zn", "1a", 0.1042, 0.6268, 0.2624], ["Zn", "1a", 0.4965, 0.0286, 0.7949], ["Zn", "1a", 0.6152, 0.7239, 0.4783], ["Te", "1a", 0.194, 0.0957, 0.514], ["Te", "1a", 0.4019, 0.5307, 0.0059], ["Te", "1a", 0.6158, 0.22, 0.2589], ["Te", "1a", 0.9386, 0.5652, 0.7526], ["O", "1a", 0.1096, 0.2694, 0.679], ["O", "1a", 0.1253, 0.7158, 0.0823], ["O", "1a", 0.2549, 0.6762, 0.8399], ["O", "1a", 0.273, 0.2083, 0.9313], ["O", "1a", 0.3136, 0.8567, 0.3794], ["O", "1a", 0.3415, 0.3788, 0.1802], ["O", "1a", 0.3695, 0.3622, 0.4509], ["O", "1a", 0.4174, 0.9348, 0.6151], ["O", "1a", 0.7026, 0.3593, 0.8222], ["O", "1a", 0.7766, 0.5379, 0.3232], ["O", "1a", 0.7936, 0.8501, 0.8486], ["O", "1a", 0.7872, 0.2118, 0.1036], ["O", "1a", 0.866, 0.0558, 0.4468], ["O", "1a", 0.8978, 0.6748, 0.5978]], "relaxed_in": "r²SCAN", "starting_structure": "a calculated one from the Alexandria database"}, "values": {"band_gap_eV": 3.17, "gap_type": "indirect", "valence_top_at": "near k = (0.4, 0.33, −0.56)", "conduction_bottom_at": "Γ", "least_direct_gap_eV": 3.3, "least_direct_gap_at": "Γ", "band_gap_with_spin_orbit_eV": 3.17, "least_direct_gap_with_spin_orbit_eV": 3.3}, "ground_state": {"method": "r²SCAN", "program": "dft", "energy_above_hull_meV_per_atom": 85, "band_gap_eV": 2.23, "band_gap_with_spin_orbit_eV": 2.23, "magnetic_order": "none"}, "run_times": {"this_property": ["HSE06 single point with band energies, 2 runs (22 atoms): 16 s (12 k-points, bands at 1 k-point) and 50 s (36 k-points, bands at 5 k-points) on 16 vCPUs (AMD EPYC).", "HSE06+SOC single point with band energies (22 atoms, 12 k-points, bands at 1 k-point): 71 s on 32 vCPUs (AMD EPYC).", "Together these used 55 vCPU-minutes."]}}